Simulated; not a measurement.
{"formula": "Ba2ZnSn3", "space_group": "Fmmm", "property": "Bader charges", "method": {"name": "r²SCAN, with Bader's analysis of the density", "program": "our DFT code", "known_error": "In our tests on over 100 crystals, our DFT code's and VASP's mean charges of an element differed by 0.01 e in the median, and by about 0.3 e at most, in perchlorates, where our DFT code's match a calculation with all the electrons."}, "notes": ["Sites are numbered by element in the order of the structure's list, and are given only where an element's atoms differ by 0.05 e or more.", "A Bader charge is not an oxidation state: in a salt it's usually smaller, and in an alloy it also counts how the atoms share the space.", "Our own script averages the atoms' charges, and gives any maximum of the density on a bond between two like atoms of a non-metal or metalloid to those atoms.", "Electrons between the atoms, as in an electride, count as an atom's unless the density has a maximum there.", "The values leave out spin–orbit coupling."], "values": {"mean_charges_e": {"Ba": 1.25, "Zn": -0.22, "Sn": -0.76}, "charges_of_unlike_sites_e": {"Sn1": -0.8, "Sn2": -0.74}, "mean_basin_volumes_Å3": {"Ba": 30.7, "Zn": 24.5, "Sn": 38.5}}, "structure": {"cell": {"a": 9.495, "b": 10.308, "c": 16.458}, "sites": [["Ba", "8f", 0.25, 0.25, 0.25], ["Ba", "8h", 0, 0.2378, 0], ["Zn", "8i", 0, 0, 0.3324], ["Sn", "8i", 0, 0, 0.1732], ["Sn", "16n", 0.2348, 0, 0.4131]], "relaxed_in": "r²SCAN", "starting_structure": "a calculated one from the Alexandria database"}, "ground_state": {"method": "r²SCAN", "program": "our DFT code", "energy_above_hull_meV_per_atom": 27, "magnetic_order": "none"}, "run_times": {"this_property": ["Our DFT code, r²SCAN single point with Bader charges (12 atoms, 243 k-points): 18 s on 16 vCPUs (AMD EPYC)."]}}